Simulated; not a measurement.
{"formula": "NaPd3Si2", "space_group": "Imm2", "property": "plasma frequency and Fermi velocity", "method": {"name": "r²SCAN", "program": "The DFT code and BoltzTraP2 26.3.1", "known_error": "In our tests on 28 metals, its plasma frequencies missed the measured ones by 13% in the median and were mostly too high, most of all in the magnets Fe and FeSn, at 1.7 and 2.6 times the measured."}, "notes": ["BoltzTraP2 interpolated the bands from 476 irreducible k-points. The sums over the Fermi surface are at 300 K, without spin–orbit coupling. The plasma frequency is Drude's, unscreened. All electrons are taken to have one mean free path λ, which isn't calculated. Correlations that make electrons heavier are left out."], "structure": {"cell": {"a": 7.06, "b": 9.747, "c": 5.695}, "sites": [["Na", "2a", 0, 0, 0], ["Na", "2b", 0, 0.5, 0.4355], ["Pd", "4c", 0.2159, 0, 0.4843], ["Pd", "8e", 0.2008, 0.2494, 0.2281], ["Si", "4d", 0, 0.1906, 0.5551], ["Si", "4d", 0, 0.3453, 0.9216]], "relaxed_in": "r²SCAN", "starting_structure": "a calculated one from the Materials Project"}, "values": {"plasma_frequency_eV": 3.07, "rms_fermi_velocity_1e5_m_per_s": 5.47, "resistivity_times_mean_free_path_1e-16_ohm_m2": 29.6, "lowest_plasma_frequency_eV": 2.87, "highest_plasma_frequency_eV": 3.19, "resistivity_times_mean_free_path_along_best_axis_1e-16_ohm_m2": 26.8, "resistivity_times_mean_free_path_along_worst_axis_1e-16_ohm_m2": 34.5}, "ground_state": {"method": "r²SCAN", "program": "dft", "energy_above_hull_meV_per_atom": 0, "magnetic_order": "none"}, "notes_on_the_results": {"notes": ["The plasma frequency is 3.19 eV along b, 3.13 along c and 2.87 along a, with a root mean square of 3.07. On their own k-mesh, these sums have 0.20 states per eV and atom at the Fermi level.", "The resistivity times λ is 26.8 × 10⁻¹⁶ Ω m² along b, 28.5 along c and 34.5 along a, with a harmonic mean of 29.6."]}, "run_times": {"this_property": ["r²SCAN single point with band energies, 5 runs (12 atoms, 240 k-points): from 12 s (bands at 72 k-points) to 27 s (bands at 476 k-points) on 16 vCPUs (AMD EPYC), summing to 1.9 min.", "BoltzTraP2, band interpolation and Boltzmann transport, 3 runs (12 atoms): from 5 s (4 bands, 72 irreducible k-points) to 7 s (5 bands, 476 irreducible k-points) on 4 vCPUs (AMD EPYC), summing to 17 s.", "Together these used 32 vCPU-minutes."]}}